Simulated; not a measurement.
{"formula": "Ba6Ge25", "space_group": "P4_132", "property": "the elastic constants, and the bulk, shear and Young's moduli, in HSE06+D3", "method": {"name": "small strains in HSE06, starting from the crystal as relaxed in HSE06+D3", "program": "dft", "run_in": "HSE06+D3", "as_run": ["The DFT code strained the relaxed crystal in HSE06+D3. Its stresses are corrected for a coarse k-mesh by runs of r²SCAN+rVV10. r²SCAN has next to no gap there, so that correction is rough. In our tests on six metals, a third fewer k-points along each axis of the coarse mesh moved the bulk modulus by up to 1% and the shear modulus by up to 17%."], "by_quantity": ["elastic constant C₁₁, elastic constant C₁₂, elastic constant C₁₃, elastic constant C₃₃, elastic constant C₄₄, elastic constant C₆₆, isotropic Poisson's ratio, isotropic shear modulus, isotropic Young's modulus: HSE06+D3; perhaps far from converged in the k-mesh"], "in_general": "The crystal is relaxed in HSE06, with D3 dispersion if its ground state is in HSE06+D3 or has layers, chains or molecules, and strained slightly along each independent direction, in its magnetic order. Each cell's atoms are relaxed on a coarse k-mesh, and r²SCAN's change of stress on a fine one corrects for that, except in magnetic, correlated or nearly gapless insulators. The moduli are Hill's means at 0 K. The DFT code relaxes the crystal and each strained cell's atoms, and gives the stresses. Our own scripts combine them and fit the constants.", "caveats": ["A hybrid's shear constants of a metal may be far from converged on this k-mesh, and any instability may be the mesh's. In one test in PBE0, C₁₁ − C₁₂ ran from −29 to +86 GPa over five meshes.", "Those differ slightly, which adds to the error of any difference between the runs, and can by itself fail a check."]}, "caution": "Some of these results are doubtful; see the notes after them.", "values": {"bulk_modulus_in_HSE06+D3_in_GPa": 51, "shear_modulus_in_HSE06+D3_in_GPa": 34, "Young's_modulus_in_HSE06+D3_in_GPa": 83}, "structure": {"cell": {"a": 14.36}, "sites": [["Ba", "4a", 0.375, 0.375, 0.375], ["Ba", "8c", 0.0585, 0.0585, 0.0585], ["Ba", "12d", 0.125, 0.191, 0.441], ["Ge", "8c", 0.2191, 0.2191, 0.2191], ["Ge", "8c", 0.8256, 0.8256, 0.8256], ["Ge", "12d", 0.125, 0.8299, 0.0799], ["Ge", "24e", -0.0011, 0.2961, 0.0424], ["Ge", "24e", 0.0104, 0.3755, 0.3157], ["Ge", "24e", 0.0843, 0.5845, 0.6488]], "relaxed_in": "HSE06+D3", "starting_structure": "a measured one from the Crystallography Open Database"}, "notes_on_the_results": {"notes": ["The DFT code strained the relaxed crystal in HSE06+D3. Its stresses are corrected for a coarse k-mesh by runs of r²SCAN+rVV10. r²SCAN has next to no gap there, so that correction is rough. In our tests on six metals, a third fewer k-points along each axis of the coarse mesh moved the bulk modulus by up to 1% and the shear modulus by up to 17%.", "Elastic constants in GPa (atoms relaxed under strains of about 2%): C₁₁ = 98.8, C₁₂ = 27.2, C₄₄ = 32.6.", "A polycrystal, by Hill's mean: bulk modulus 51.1 GPa, shear modulus 33.8 GPa, Young's modulus 83.1 GPa, Poisson's ratio 0.23.", "A strain moves atoms by up to 0.11 Å, so a constant may depend on the strain's size.", "Held at HSE06+D3's lattice and not its own, and with its atoms relaxed, r²SCAN+rVV10 gives a bulk modulus of 58.0 GPa and a shear modulus of 33.2 GPa."]}, "run_times": {"this_calculation": ["r²SCAN+rVV10 relaxation in a fixed cell for the elastic constants (124 atoms, 4×4×4 k-mesh, 5 steps): 73 min on 16 vCPUs (AMD EPYC).", "r²SCAN+rVV10 relaxation in a fixed cell for the elastic constants, 2 runs (124 atoms, 4×4×4 k-mesh): 1.9 h (8 steps) and 2.8 h (10 steps) on 32 vCPUs (AMD EPYC).", "HSE06+D3 relaxation in a fixed cell for the elastic constants, 2 runs (124 atoms, 4 k-points): 5.1 h (7 steps) and 12 h (8 steps) on 32 vCPUs.", "r²SCAN+rVV10 single point for the elastic constants, 2 runs (124 atoms, 4 k-points): 36 to 37 s each on 16 vCPUs (AMD EPYC).", "r²SCAN+rVV10 single point for the elastic constants, 2 runs (124 atoms, 4×4×4 k-mesh): 16 to 29 min each on 32 vCPUs (AMD EPYC).", "Together these used 748 vCPU-hours."]}}